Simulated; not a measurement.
{"step": "(EtCp)* → cyclo[C(CH2CH2)CHCHCHCH]* + H*", "abbreviations": {"EtCp": "ethylcyclopentadienyl, C7H9"}, "face": "Ir(100)", "about": "Part of a network of reactions for the thermal atomic layer deposition of Ir on itself. The slab was cut from the crystal at rev-vdW-DF2's lattice (a = 3.859 Å), and is 7.7 Å thick, with its lowest 60% of atoms held. In rev-vdW-DF2 its surface energy is 22% above that of the lowest face that was tried, (111). In rev-vdW-DF2's tests of this slab with Cl, CO and an adatom, a finer k-mesh than the energies' moved an energy of adsorption by up to 0.009 eV (0.5%), a wider cell (where the site was the same) by 0.02 eV (0.9%), and more held layers by 0.06 eV (3.3%), where the percentages are of those energies' mean size. This face is as it was cut. A real clean Ir(100) takes on a denser, nearly hexagonal top layer, which many adsorbates undo, and which wasn't calculated.", "method": "Plane-wave PAW DFT in our DFT code. rev-vdW-DF2 made the structures and vibrations, from starts that learned potentials proposed, and r²SCAN+rVV10, optB88-vdW and RPBE are single points on those structures. optB88-vdW is close kin to rev-vdW-DF2, so their agreement shows little, and RPBE has no dispersion, so it binds large fragments too weakly. A star marks what is adsorbed. Each fragment is alone in its cell on a clean face, where a film that grows is crowded and rough. Energies are electronic, with no zero-point energy unless they say so. The slab is Ir80, with its lowest 48 atoms held, in a cell of 1.19 nm² by 25 Å, with a dipole correction. Its k-mesh is 2×2 shifted for structures and 3×3 shifted for energies, which are extrapolated from a Gaussian smearing of 0.2 eV. Each energy had a search for lower electronic states. rev-vdW-DF2's also tested for a magnet, and the other methods have spin only where it found one. Wavenumbers are with the slab held still, so by the reduced mass the stretch of a bond to one of its atoms is too low, by up to about half where that atom is much the lighter. Reactants and products are each at their lowest found, and apart, from runs that aren't among those timed here. Atoms count as bonded within 1.22 times the sum of their covalent radii plus 0.1 Å, and hollows of different stacking aren't told apart.", "search": "The learned potential PET-MAD began 18 scans and 40 guesses with the bonds half made, and refined the lowest, which it also tried at 24 other places. Another learned potential climbed from 32 copies of the lowest tops. DFT tried 2 of the lowest paths, and a lower one may exist. Moves between sites and conformers are taken to be faster than the step. One calculator jumped between all these structures, which is the likely cause of any warning on its trajectory's energy.", "known_errors": ["Against 15 barriers of small molecules on Ru, Rh, Ir and NiAl, derived from measurements (three are those of functionals that match molecular beams, one of them RPBE), the mean absolute error was 0.41 eV (46% of the mean size) in rev-vdW-DF2, 0.50 (55%) in r²SCAN+rVV10, 0.35 (39%) in optB88-vdW and 0.16 (18%) in RPBE. On average rev-vdW-DF2 put the 7 from the gas 0.56 eV (77%) too low, the 5 splittings on the surface 0.29 eV (31%) too low and the 3 recombinations 0.28 eV (22%) too high. In rev-vdW-DF2, 29 differences between them of over 0.2 eV (0.87 on average) were 58% off, and 86% had the right sign. So rev-vdW-DF2 missed our pass mark (0.2 eV and 25%, with differences under 50% off and 85% right in sign). RPBE met it. Trends between faces are barely tested. No measured case had a halogen, a precursor or a large ligand, or was on Mo or a silicide.", "A random 162 steps were searched again on PET-MAD alone, about three times as hard and from another seed. In rev-vdW-DF2 its top was over 0.1 eV lower (about 14% of a typical barrier) in 24, and that much higher in 11. Only 10 of the lower ones were converged saddles that lead to the products, and those were at most 0.5 eV lower.", "As a test of the program alone, VASP made r²SCAN+rVV10 single points on the same structures for 1099 steps of smaller fragments without spin. Its barriers differed from our DFT code's by a mean 0.004 eV (0.6% of their mean size), and by at most 0.03."], "outcome": "The top is a saddle that was converged on DFT's forces, with a negative curvature along its mode. DFT relaxations from its two sides gave the structures before and after it. Those could stop at 0.05 eV/Å, so either may be a shelf and no true minimum.", "top_above_the_reactants_eV": {"rev-vdW-DF2": 0.44, "r²SCAN+rVV10": 0.37, "optB88-vdW": 0.55, "RPBE": 0.78, "range": "0.41 eV, 77% of their mean size (0.18 eV without RPBE)"}, "reaction_energy_eV": {"rev-vdW-DF2": -0.48, "r²SCAN+rVV10": -0.63, "optB88-vdW": -0.4, "RPBE": -0.1, "range": "0.53 eV, 132% of their mean size (0.23 eV without RPBE)", "signs": "agree"}, "rates": {"about": "By transition-state theory, at kT/h over the highest in free energy of the top and the two sides, with no tunnelling, diffusion or count of equivalent paths. Where two fragments meet, a constant is per site, and is to be multiplied by both coverages. The adsorbate's atoms vibrate harmonically on a rigid slab, with imaginary modes and those under 50 cm⁻¹ raised to that, which understates the entropy of what is loosely bound.", "°C": [200, 300, 400], "forward": {"rev-vdW-DF2_zero_point_change_to_the_top_eV": -0.15, "rev-vdW-DF2_prefactor_over_the_top_at_300_°C_per_s": "5.6e+11", "log10_rate_constant_per_s": {"rev-vdW-DF2": [8.6, 9.1, 9.6], "r²SCAN+rVV10": [9.3, 9.8, 10.1], "optB88-vdW": [7.4, 8.2, 8.8], "RPBE": [5.0, 6.2, 7.0], "range": [4.3, 3.6, 3.1], "range_without_RPBE": [1.9, 1.6, 1.3]}}, "backward": {"rev-vdW-DF2_zero_point_change_to_the_top_eV": 0.0, "rev-vdW-DF2_prefactor_over_the_top_at_300_°C_per_s": "1.1e+13", "log10_rate_constant_per_s": {"rev-vdW-DF2": [3.1, 4.9, 6.2], "r²SCAN+rVV10": [2.3, 4.3, 5.6], "optB88-vdW": [3.0, 4.8, 6.0], "RPBE": [3.6, 5.3, 6.5], "range": [1.3, 1.0, 0.9], "range_without_RPBE": [0.8, 0.6, 0.6]}}}, "in_rev-vdW-DF2": {"apart": {"(EtCp)*": "C to 1 Ir (×5)", "cyclo[C(CH2CH2)CHCHCHCH]*": "C to 1 Ir (×6)", "H*": "H to 2 Ir"}, "along_the_path": {"before": {"eV_against_the_top_on_the_structures_mesh": -0.43, "parting_C1–H3_Å": 1.1, "bonded": "C to 1 Ir (×5)"}, "top": {"eV_against_the_top_on_the_structures_mesh": 0.0, "parting_C1–H3_Å": 1.44, "bonded": "C to 1 Ir (×6); H to 1 Ir"}, "after": {"eV_against_the_top_on_the_structures_mesh": -0.64, "parting_C1–H3_Å": 2.28, "bonded": "C to 1 Ir (×6); H to 2 Ir"}}, "at_the_top": {"bonds_to_the_slab_Å": {"C1–Ir(s)": [2.3], "H3–Ir(s)": [1.68], "C8–Ir(s)": [2.43], "C9–Ir(s)": [2.15], "C11–Ir(s)": [2.16], "C13–Ir(s)": [2.15], "C15–Ir(s)": [2.18]}, "own_bonds_Å": {"C1–C5": 1.52, "C5–C8": 1.51, "C8–C9": 1.47, "C9–C11": 1.5, "C11–C13": 1.51, "C8–C15": 1.45, "C13–C15": 1.49}, "bader_charge_e": -0.11, "bader_charges_e": {"C1": -0.12, "C5": 0.07, "C8": -0.07, "C9": -0.1, "C11": -0.1, "C13": -0.09, "C15": -0.1}, "work_function_eV": {"clean": 5.81, "with_it": 4.51}, "d_band_centre_of_the_bonded_atoms_when_clean_eV": -2.02, "largest_move_of_a_slab_atom_Å": 0.12, "wavenumbers_cm-1": "816i 85 136 150 198 246 321 363 396 430 441 526 563 611 619 742 769 811 817 842 857 886 900 920 931 995 1011 1059 1104 1168 1181 1210 1220 1246 1269 1335 1368 1388 1394 1892 2857 2899 2923 3000 3014 3015 3039 3063", "structure_Å": "C1 0.00 0.00 2.40; H2 0.05 -0.84 3.12; H3 -0.24 -1.13 1.55; H4 0.99 0.48 2.43; C5 -1.15 0.92 2.78; H6 -1.13 1.07 3.88; H7 -2.12 0.41 2.56; C8 -1.18 2.30 2.17; C9 -2.42 3.07 2.07; H10 -3.30 2.74 2.64; C11 -2.08 4.52 2.01; H12 -2.62 5.20 2.69; C13 -0.57 4.61 2.03; H14 -0.12 5.37 2.67; C15 -0.06 3.21 2.12; H16 0.89 3.00 2.61; Ir(s) 0.02 -0.29 0.12; Ir(s) 0.05 2.45 0.08; Ir(s) -2.75 2.44 0.04; Ir(s) -2.70 5.16 0.05; Ir(s) 0.01 5.17 0.03"}}, "run_times": ["a search for a fragment's poses with the learned potential PET-MAD (96 atoms): 1,063 s on 16 vCPUs (Intel Xeon).", "a search for a step's saddles with the learned potential PET-MAD (96 atoms): 556 s on 16 vCPUs (AMD EPYC).", "rev-vdW-DF2 search for a saddle and its ends in our DFT code, with the learned potential PET-MAD choosing the steps (96 atoms): 1,552 s on 16 vCPUs (Intel Xeon).", "rev-vdW-DF2 relaxation of a slab in our DFT code (80 atoms): 58 s on 16 vCPUs (Intel Xeon).", "rev-vdW-DF2 single point on a slab in our DFT code, with a search for lower electronic states, 3 runs (80 to 96 atoms): 29 to 1,399 s each on 16 vCPUs (AMD EPYC, Intel Xeon).", "r²SCAN+rVV10 single point on a slab in our DFT code, with a search for lower electronic states, 2 runs (80 to 96 atoms): 193 to 812 s each on 16 vCPUs (AMD EPYC, Intel Xeon).", "optB88-vdW single point on a slab in our DFT code, with a search for lower electronic states, 2 runs (80 to 96 atoms): 49 to 88 s each on 16 vCPUs (AMD EPYC).", "RPBE single point on a slab in our DFT code, with a search for lower electronic states, 2 runs (80 to 96 atoms): 56 to 91 s each on 16 vCPUs (AMD EPYC).", "searches for saddles and their ends with a learned potential, and not DFT (96 atoms): 21 s on one shared H100.", "rev-vdW-DF2 force constants of an adsorbate by finite differences in our DFT code, 3 runs (96 atoms): 1,241 to 3,215 s each on 16 vCPUs (AMD EPYC, Intel Xeon)."]}